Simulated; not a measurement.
{"material": "amorphous SiO₂/largely crystalline HfO₂ with an oxide layer of 75% Lu and 25% Sn", "family": "dipole layers between amorphous silica and largely crystalline hafnia", "design": {"dopant": "Sn", "codopant": "Lu", "share": 75}, "added_cations_1e14_per_cm2": {"Lu": 5.44, "Sn": 1.81}, "method": "Learned potentials made this structure. NEP89 quenched the two films, and PET-MAD relaxed them, and then, with every mass set to 25 u, melted the middle of the stack at 5000 K, held it at 3200 K for 4.5 ps, cooled it to 1400 K in 9 ps and then to 100 K, and relaxed it. r²SCAN at 500 eV (PAW, Γ point, dipole correction) then relaxed it for up to 12 steps, towards 0.12 eV/Å. Atoms tagged 0 stayed where the potentials put them, and those tagged 2 moved as one body. The undoped stacks' and crystalline oxides' values were calculated beforehand in the DFT code, with the same PAW files. A threshold shift is the vacuum step of a blank, which is the same stack with a layer of HfO₂, less this stack's.", "check_against_measurements": "This method missed its check: for six elements, differences between mean shifts were 0.32 V off, where 0.25 was allowed and predicting no change gives 0.44. That supports a large change's direction, and not its size. The other quantities are unchecked. No measured shift was compared for Lu. No measured shift was compared for Sn.", "limits": "There is no silicon channel, gate metal or fixed charge, and the layer was put at the interface by hand. The potentials have no explicit long-range electrostatics. PET-MAD's energies favour large dipoles more than r²SCAN's do, so it probably exaggerates differences between layers. The slab's free faces can set its gap. The melt's height is fixed by an assumed volume for each oxide, which the added thickness mostly repeats.", "note": "This is one small glass. Its step scatters from glass to glass by 0.6 to 1.2 V, depending on the layer, so only the mean of many is a prediction. A state's shares are as the DFT code divides it among the atoms, and another division would give other shares.", "zero_of_the_shifts": "The blank only adds HfO₂ to HfO₂, which should shift nothing, yet its vacuum step lies 0.26 ± 0.05 V from that of the stack with no layer, for an unknown cause. So the zero of these shifts is unsure by about that much, and those from the blank were mostly more negative than the measured ones.", "threshold_shift_of_all_cells_V": {"mean": -0.332, "standard_error": 0.072, "cells": 120, "mean_from_the_stack_with_no_layer": -0.061}, "r2SCAN": {"vacuum_step_hafnia_less_silica_eV": -1.75, "slab_gap_eV": 3.545, "highest_filled_state_shares": {"O": 0.89, "Si": 0.01, "Hf": 0.01, "Sn": 0.0, "Lu": 0.08}, "lowest_empty_state_shares": {"O": 0.57, "Si": 0.01, "Hf": 0.04, "Sn": 0.32, "Lu": 0.05}, "threshold_shift_V": 0.58, "largest_force_left_eV_per_angstrom": 0.101, "dopants": {"Lu": {"effective_coordination_number": 4.93, "oxygen_bond_angstrom": 2.205, "share_of_its_oxygens_on_Si": 0.4, "share_of_its_oxygens_on_Hf": 0.56}, "Sn": {"effective_coordination_number": 4.92, "oxygen_bond_angstrom": 2.049, "share_of_its_oxygens_on_Si": 0.12, "share_of_its_oxygens_on_Hf": 0.5}}, "Si_O_Si_bridges": 43, "oxygens_on_one_Si": 10, "O_O_bonds": 0}, "structure_from_the_learned_potentials": {"cell_angstrom": [10.5, 10.5, 29.0], "elements": "O O O O O Si Si O O O O O O O Si O O Si O O O Si Si Si Si O O Si O O O Si O Si O O O O O O O Si O O O Si O Si O O Si Si O O Si O Si O O Si Si O O O Si O Si O O Si O Si Hf Hf Hf Hf Hf O O O O Hf O O Hf O Hf Hf Hf O O O O Hf O Hf O O O O O O O O O O O O O O O Hf Hf O Hf O Hf O O O Hf O Hf O O O O Hf O Hf O Hf Hf Hf O O O O O O O O O Hf O O Sn O Lu Lu Lu Lu Sn O O O O Lu O O O O O O Lu", "tags": "111011110011111000011110100010110000011011011000010000010010110001100001212121212122212122111222111222212211211212212212111122111111212212212211111111111111111111111", "positions_angstrom": [[4.639, 7.373, 11.243], [2.405, 8.651, 10.764], [2.073, 4.74, 10.089], [6.349, 4.383, 5.744], [6.897, 9.108, 9.027], [3.196, 7.74, 11.843], [2.032, 4.903, 11.728], [2.283, 6.461, 12.101], [3.03, 7.819, 6.097], [0.044, 4.913, 8.475], [10.443, 0.442, 9.753], [8.843, 4.308, 13.916], [7.425, 0.199, 10.944], [6.532, 5.765, 12.163], [0.49, 2.04, 15.2], [4.617, 9.996, 6.265], [5.6, 1.878, 5.751], [1.66, 4.864, 8.531], [2.139, 3.711, 7.499], [2.156, 9.335, 15.603], [7.139, 8.191, 11.496], [7.585, 1.786, 11.195], [2.52, 9.331, 9.316], [7.954, 4.515, 6.009], [6.189, 6.892, 11.107], [3.749, 8.804, 8.446], [10.024, 2.492, 7.43], [2.183, 3.877, 5.878], [6.811, 2.547, 9.925], [4.959, 3.397, 7.824], [3.575, 1.154, 12.159], [10.426, 4.76, 13.905], [3.728, 3.622, 5.448], [8.817, 10.15, 6.145], [9.662, 0.844, 5.413], [1.021, 2.878, 5.283], [1.15, 9.013, 8.443], [6.83, 2.373, 12.482], [6.47, 6.607, 9.494], [2.187, 6.271, 7.936], [2.769, 6.319, 16.013], [2.95, 1.551, 10.718], [5.723, 0.973, 8.223], [9.261, 8.755, 10.009], [2.755, 0.395, 9.602], [6.803, 7.678, 8.296], [1.872, 5.429, 5.469], [10.202, 9.527, 8.927], [5.679, 7.827, 7.127], [1.42, 2.171, 10.929], [5.149, 3.364, 6.196], [10.038, 2.383, 5.802], [9.385, 9.998, 7.646], [8.171, 4.303, 7.624], [5.798, 0.552, 6.641], [4.178, 2.443, 10.071], [9.48, 3.697, 8.372], [8.848, 3.365, 5.262], [9.182, 1.776, 11.726], [4.233, 8.568, 6.932], [7.728, 9.225, 10.409], [9.554, 3.024, 9.807], [7.244, 10.468, 6.262], [8.555, 5.945, 5.492], [9.135, 7.288, 6.212], [3.205, 4.07, 12.407], [5.433, 2.361, 9.021], [8.223, 7.359, 7.57], [0.26, 7.228, 6.389], [1.817, 6.752, 6.425], [8.934, 8.699, 5.41], [10.36, 1.82, 10.575], [0.864, 1.253, 23.301], [4.842, 4.849, 19.524], [3.459, 3.003, 22.216], [10.257, 8.225, 19.46], [8.707, 6.503, 22.193], [4.108, 2.99, 20.036], [2.342, 4.752, 21.921], [8.64, 8.3, 18.093], [7.587, 4.754, 21.908], [5.399, 1.164, 16.175], [4.83, 3.007, 23.69], [7.272, 9.997, 23.726], [6.124, 1.252, 23.312], [8.98, 9.969, 20.121], [3.46, 6.505, 22.214], [7.935, 2.938, 18.142], [8.705, 10.003, 22.192], [2.016, 3.001, 23.737], [6.185, 4.005, 14.393], [4.057, 2.057, 14.938], [4.047, 0.952, 17.717], [6.124, 4.753, 23.31], [10.074, 3.003, 23.668], [0.868, 4.75, 23.303], [6.625, 4.415, 18.725], [0.97, 6.535, 19.76], [5.548, 7.433, 14.813], [4.869, 1.259, 21.731], [4.869, 8.253, 21.729], [7.273, 6.503, 23.724], [2.014, 6.503, 23.73], [8.924, 2.961, 20.059], [7.588, 8.252, 21.905], [10.116, 1.256, 21.711], [9.098, 4.606, 18.062], [0.852, 10.088, 19.18], [10.117, 8.257, 21.713], [9.079, 1.186, 18.092], [6.583, 1.549, 18.817], [6.126, 8.25, 23.308], [4.707, 8.302, 19.604], [7.272, 3.004, 23.726], [0.868, 8.254, 23.301], [3.612, 6.516, 20.036], [3.457, 10.006, 22.213], [4.828, 10.006, 23.685], [6.921, 2.549, 16.388], [2.013, 10.004, 23.734], [10.377, 1.308, 19.67], [8.931, 6.494, 19.98], [4.808, 1.128, 19.621], [4.645, 9.868, 15.22], [10.075, 6.504, 23.667], [4.828, 6.505, 23.689], [9.392, 1.984, 15.335], [2.301, 6.559, 18.134], [0.735, 7.902, 17.62], [7.744, 6.217, 18.309], [3.531, 8.305, 17.939], [0.012, 4.656, 19.528], [8.705, 3.004, 22.193], [7.7, 10.165, 18.517], [2.341, 1.255, 21.918], [10.116, 4.751, 21.715], [10.492, 6.212, 14.564], [2.343, 8.257, 21.92], [4.867, 4.758, 21.73], [0.999, 2.905, 19.589], [10.072, 10.009, 23.667], [7.588, 1.252, 21.915], [1.131, 4.929, 17.76], [7.708, 2.597, 14.423], [1.417, 1.874, 16.56], [8.297, 8.337, 14.548], [6.615, 9.222, 14.92], [3.275, 8.571, 13.247], [4.784, 2.985, 13.062], [2.39, 3.918, 16.48], [2.271, 10.1, 17.569], [2.896, 0.253, 13.993], [3.583, 7.936, 15.21], [6.688, 9.992, 16.8], [3.72, 4.855, 17.945], [0.564, 4.61, 12.407], [6.702, 0.743, 14.494], [7.122, 5.881, 14.206], [6.089, 9.756, 19.621], [5.985, 6.841, 19.054], [1.053, 1.145, 14.017], [3.575, 10.046, 20.089], [0.822, 3.7, 14.871], [7.96, 6.303, 16.343], [9.695, 7.513, 15.936]]}, "structure_after_r2SCAN": {"cell_angstrom": [10.5, 10.5, 29.0], "elements": "O O O O O Si Si O O O O O O O Si O O Si O O O Si Si Si Si O O Si O O O Si O Si O O O O O O O Si O O O Si O Si O O Si Si O O Si O Si O O Si Si O O O Si O Si O O Si O Si Hf Hf Hf Hf Hf O O O O Hf O O Hf O Hf Hf Hf O O O O Hf O Hf O O O O O O O O O O O O O O O Hf Hf O Hf O Hf O O O Hf O Hf O O O O Hf O Hf O Hf Hf Hf O O O O O O O O O Hf O O Sn O Lu Lu Lu Lu Sn O O O O Lu O O O O O O Lu", "tags": "111011110011111000011110100010110000011011011000010000010010110001100001212121212122212122111222111222212211211212212212111122111111212212212211111111111111111111111", "positions_angstrom": [[4.59, 7.197, 11.144], [2.432, 8.666, 10.748], [2.126, 4.636, 10.049], [6.349, 4.383, 5.744], [6.879, 9.105, 9.013], [3.164, 7.625, 11.744], [2.016, 4.815, 11.675], [2.171, 6.398, 11.958], [3.03, 7.819, 6.097], [0.044, 4.913, 8.475], [10.426, 0.423, 9.78], [8.849, 4.043, 13.767], [7.471, 0.182, 10.865], [6.588, 5.673, 12.029], [0.412, 1.692, 15.025], [4.617, 9.996, 6.265], [5.6, 1.878, 5.751], [1.66, 4.864, 8.531], [2.139, 3.711, 7.499], [2.118, 8.97, 15.459], [7.034, 8.193, 11.465], [7.591, 1.764, 11.097], [2.518, 9.335, 9.295], [7.954, 4.515, 6.009], [6.172, 6.829, 11.042], [3.749, 8.804, 8.446], [10.024, 2.492, 7.43], [2.183, 3.877, 5.878], [6.849, 2.56, 9.843], [4.959, 3.397, 7.824], [3.501, 1.037, 12.136], [10.433, 4.466, 13.791], [3.728, 3.622, 5.448], [8.817, 10.15, 6.145], [9.662, 0.844, 5.413], [1.021, 2.878, 5.283], [1.15, 9.013, 8.443], [6.734, 2.244, 12.356], [6.488, 6.575, 9.447], [2.187, 6.271, 7.936], [2.82, 5.917, 15.756], [2.937, 1.505, 10.69], [5.723, 0.973, 8.223], [9.251, 8.72, 9.989], [2.742, 0.407, 9.528], [6.803, 7.678, 8.296], [1.872, 5.429, 5.469], [10.202, 9.527, 8.927], [5.679, 7.827, 7.127], [1.425, 2.146, 10.912], [5.149, 3.364, 6.196], [10.038, 2.383, 5.802], [9.385, 9.998, 7.646], [8.171, 4.303, 7.624], [5.798, 0.552, 6.641], [4.217, 2.399, 10.121], [9.48, 3.697, 8.372], [8.848, 3.365, 5.262], [9.158, 1.781, 11.733], [4.233, 8.568, 6.932], [7.722, 9.191, 10.385], [9.557, 3.005, 9.802], [7.244, 10.468, 6.262], [8.555, 5.945, 5.492], [9.135, 7.288, 6.212], [3.187, 4.04, 12.436], [5.435, 2.36, 9.012], [8.223, 7.359, 7.57], [0.26, 7.228, 6.389], [1.817, 6.752, 6.425], [8.934, 8.699, 5.41], [10.359, 1.809, 10.588], [0.894, 0.715, 23.016], [4.912, 4.328, 19.223], [3.488, 2.465, 21.931], [10.301, 7.71, 19.215], [8.736, 5.965, 21.908], [4.169, 2.475, 19.757], [2.372, 4.213, 21.635], [8.71, 7.829, 17.828], [7.617, 4.216, 21.623], [5.437, 0.801, 16.049], [4.859, 2.469, 23.404], [7.301, 9.459, 23.441], [6.153, 0.713, 23.027], [8.99, 9.454, 19.855], [3.489, 5.966, 21.928], [8.03, 2.428, 17.818], [8.734, 9.464, 21.907], [2.045, 2.462, 23.452], [6.18, 3.805, 14.275], [4.021, 1.862, 14.914], [4.019, 0.518, 17.504], [6.153, 4.214, 23.024], [10.103, 2.464, 23.383], [0.898, 4.212, 23.018], [6.729, 3.895, 18.501], [1.011, 6.012, 19.497], [5.54, 7.173, 14.644], [4.898, 0.721, 21.445], [4.899, 7.715, 21.444], [7.302, 5.965, 23.438], [2.044, 5.965, 23.444], [8.934, 2.41, 19.771], [7.618, 7.714, 21.62], [10.145, 0.718, 21.426], [9.187, 4.095, 17.768], [0.881, 9.567, 19.005], [10.146, 7.719, 21.428], [9.109, 0.642, 17.816], [6.566, 1.04, 18.399], [6.155, 7.712, 23.022], [4.764, 7.769, 19.312], [7.301, 2.466, 23.44], [0.897, 7.716, 23.015], [3.652, 5.991, 19.728], [3.486, 9.468, 21.927], [4.857, 9.468, 23.399], [6.877, 2.243, 16.146], [2.043, 9.465, 23.448], [10.386, 0.793, 19.407], [8.966, 5.986, 19.708], [4.862, 0.61, 19.352], [4.632, 9.618, 15.048], [10.104, 5.966, 23.382], [4.858, 5.966, 23.404], [9.324, 1.756, 15.289], [2.343, 6.024, 17.841], [0.81, 7.424, 17.404], [7.801, 5.682, 18.049], [3.639, 7.812, 17.606], [0.092, 4.135, 19.242], [8.735, 2.466, 21.908], [7.731, 9.646, 18.236], [2.37, 0.717, 21.633], [10.146, 4.213, 21.43], [10.544, 5.89, 14.49], [2.373, 7.718, 21.634], [4.896, 4.219, 21.445], [1.03, 2.367, 19.367], [10.102, 9.47, 23.381], [7.617, 0.714, 21.629], [1.285, 4.355, 17.541], [7.676, 2.373, 14.237], [1.419, 1.443, 16.308], [8.248, 7.98, 14.307], [6.591, 8.954, 14.584], [3.294, 8.382, 13.171], [4.72, 2.824, 12.997], [2.575, 3.38, 16.126], [2.329, 9.616, 17.447], [2.815, -0.003, 13.926], [3.598, 7.624, 15.102], [6.752, 9.577, 16.503], [3.864, 4.346, 17.607], [0.545, 4.435, 12.28], [6.69, 0.467, 14.261], [7.151, 5.658, 14.069], [6.121, 9.253, 19.349], [6.035, 6.321, 18.767], [0.874, 0.746, 13.827], [3.604, 9.509, 19.782], [0.82, 3.324, 14.661], [8.04, 5.92, 16.117], [9.697, 7.277, 15.728]]}, "run_times": ["melt and quench of 2 cells with the learned potential PET-MAD, 64 runs (165 atoms): 3,863 to 7,156 s each on 4 vCPUs (AMD EPYC).", "r²SCAN relaxation, 128 runs (165 atoms): 141 to 1,082 s each on 16 vCPUs (AMD EPYC, Intel Xeon).", "HSE06 single point, 4 runs (165 atoms): 471 to 678 s each on 16 vCPUs (AMD EPYC)."]}